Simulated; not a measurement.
{"formula": "GaTiSe3", "space_group": "P2_1/m", "property": "orbital make-up of the electronic states", "method": {"name": "r²SCAN+rVV10, with Löwdin's projections of the states", "program": "our DFT code", "known_error": "In our tests on 61 crystals, our DFT code and VASP agreed within 0.05 eV on a centre and 1 point on a share nine times in ten, but another choice of orbitals often changes a share by 10 to 60% of itself, and typically moves a centre by 0.1 eV, or by 0.3 for an early metal's d and 0.7 for a metal's p."}, "notes": ["Our DFT code projects the states on free atoms' orbitals, made orthogonal by Löwdin's method, and our own script averages over energy, so counts and shares are approximate.", "A shell's centre is the mean energy of the middle 80% of its filled states, over all its element's atoms, and its marks are the means around their 10% and 90% points. Its count includes its share of the bonds, so a formally empty shell has one too.", "Energies are from the Fermi level, and states are counted down to −17 eV. A shell may have gaps between its marks, so its centre is a mean and needn't be a level. Weight in a distant band can pull a mark far out, and the centre too.", "Densities of states are of both spins, and are converged to about 5%, except beside narrow peaks and in dips. Those at the Fermi level are averaged over about 0.1 eV, so beside a steep edge they take in its tail.", "The rest of the states lies in shells that aren't named, such as most elements' outer s, or in no orbital, as between the atoms. Most metals' empty p shells aren't projected on, so their neighbours' counts and shares take in part of that weight.", "These states are calculated without spin–orbit coupling, which would split Se 4p.", "The remaining notes are on the crystal's structure and ground state.", "r²SCAN+rVV10 can give a metal moments that are too large, or that the real one lacks, and can choose the wrong order."], "caution": "The crystal's structure or ground state is in some doubt; see the notes after the results.", "values": {"filled_shells": {"Ga 4s": {"electrons_per_atom": 1.1, "centre_eV": -7.99, "lower_mark_eV": -14.3, "upper_mark_eV": -4.1}, "Ga 4p": {"electrons_per_atom": 1.7, "centre_eV": null, "lower_mark_eV": null, "upper_mark_eV": -2.5}, "Ti 3d": {"electrons_per_atom": 2.7, "centre_eV": -2.37, "lower_mark_eV": -6.4, "upper_mark_eV": -0.2}, "Se 4p": {"electrons_per_atom": 4.5, "centre_eV": -3.36, "lower_mark_eV": -5.8, "upper_mark_eV": -1.8}}, "states_at_the_fermi_level_per_eV_per_atom": 0.17, "mean_states_per_eV_per_atom_in_ranges_from_the_fermi_level": {"−1.5 to 0 eV": 0.23, "−0.3 to 0 eV": 0.28, "0 to 0.3 eV": 0.1, "0 to 1.5 eV": 0.47}, "shares_at_the_fermi_level_percent": {"Ti 3d": 79, "Se 4p": 14, "Ga 4s": 3, "Ga 4p": 2, "the rest": 3}, "states_at_the_fermi_level_per_eV_per_atom_of_its_element": {"Ga 4s": 0.023, "Ga 4p": 0.013, "Ti 3d": 0.65, "Se 4p": 0.038}}, "structure": {"cell": {"a": 6.341, "b": 3.713, "c": 10.031, "beta": 95.63}, "sites": [["Ga", "2e", -0.0002, 0.25, 0.2321], ["Ti", "2e", 0.5322, 0.25, 0.6402], ["Se", "2e", 0.2314, 0.25, 0.4553], ["Se", "2e", 0.6278, 0.25, 0.2168], ["Se", "2e", 0.8274, 0.25, 0.859]], "relaxed_in": "r²SCAN+rVV10", "starting_structure": "a calculated one from the Alexandria database"}, "ground_state": {"method": "r²SCAN+rVV10", "program": "our DFT code", "energy_above_hull_meV_per_atom": 83, "magnetic_order": "antiferromagnetic"}, "notes_on_the_results": {"notes": ["Part of Ga 4p lies far down, among the s bands, which pull its lower mark down to −13.8 eV, and can pull its centre too, which comes out at −6.86 eV, so neither is given as a value.", "Within 1.5 eV of the Fermi level the density of states, per eV and atom and averaged over about 0.1 eV, is highest (0.94) at +0.90 eV. It stays above half of that from +0.53 to +1.38 eV. Within 1.5 eV of the Fermi level it is lowest (0.009) at −0.80 eV.", "The remaining notes are on the crystal's structure and ground state.", "The ground state's bands, in r²SCAN+rVV10, touch or overlap only slightly, and that functional can close a real gap."]}, "run_times": {"this_property": ["Our DFT code, r²SCAN+rVV10 single point with density of states (20 atoms, 120 k-points, 756-point k-mesh for the density of states, spin-polarised): 5.5 min on 16 vCPUs (AMD EPYC)."]}}